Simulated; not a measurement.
{"formula": "TiWMoMn", "space_group": "F-43m", "property": "magnetic ground state among collinear orders", "method": {"name": "r²SCAN", "program": "dft", "known_error": "On metals of V to Ni other than oxides and halides in our tests, it told rightly whether a magnet has a net moment or is an antiferromagnet in 82 of 96, made strong magnets' net moments 14% too large on average, and gave moments to 13 of 22 that have no magnetic order. Its competing phases and elements may have used any of our builds. Put on one zero, their energies agreed within 0.13 meV per atom in nine of ten, but about one magnetic run in fifty ended in another state."}, "notes": ["The moments are spins alone, and a site's is that within a sphere whose radius is about 0.4 of its atom's shortest bond.", "The values with spin–orbit coupling rest on a further run, with no atom moved and the spins started along c. All the others leave it out.", "Moments that are too large can reverse the polarisation's sign, as they do in iron.", "In our tests r²SCAN made most magnetic metals' net moments too large, a few by over half. A weak moment can be several times too large, and even a large one may not be real."], "caution": "Some of these results are doubtful; see the notes after them.", "values": {"magnetic_order": "ferromagnetic", "kind_of_order_is_decided_in_this_method": true, "net_moment_μB_per_formula_unit": 0.71, "magnetisation_T": 0.14, "site_moments_μB": {"Ti": -0.44, "W": -0.35, "Mo": 0.2, "Mn": 1.56}, "spin_polarisation_at_fermi_level_percent": -61, "with_spin_orbit": {"sizes_of_spin_moments_μB": {"Ti": 0.44, "W": 0.34, "Mo": 0.2, "Mn": 1.59}, "net_spin_moment_μB_per_formula_unit": 0.75}, "without_it_on_the_same_k_points": {"sizes_of_spin_moments_μB": {"Ti": 0.44, "W": 0.34, "Mo": 0.21, "Mn": 1.58}, "net_spin_moment_μB_per_formula_unit": 0.75}, "list_of_orders": [{"order": "parallel spins", "energy_meV_per_magnetic_atom": 0}, {"order": "spins opposed in 2/3 of the Mn–Mn pairs at 4.35 Å and none at 6.15 Å (2.0 μB on Mn)", "energy_meV_per_magnetic_atom": 21}, {"order": "spins opposed in 1/3 of the Mn–Mn pairs at 4.35 Å and 1/3 at 6.15 Å", "energy_meV_per_magnetic_atom": 29}, {"order": "spins opposed in 2/3 of the Mn–Mn pairs at 4.35 Å and 1/3 at 6.15 Å", "energy_meV_per_magnetic_atom": 48}]}, "structure": {"cell": {"a": 6.151}, "sites": [["Ti", "4a", 0, 0, 0], ["W", "4b", 0.5, 0.5, 0.5], ["Mo", "4c", 0.25, 0.25, 0.25], ["Mn", "4d", 0.75, 0.75, 0.75]], "relaxed_in": "r²SCAN", "starting_structure": "a calculated one from the Alexandria database"}, "ground_state": {"method": "r²SCAN", "program": "dft", "energy_above_hull_meV_per_atom": 79}, "notes_on_the_results": {"notes": ["By their coarse meshes of k-points, the list's energies can be several meV off.", "The polarisation is averaged over about 0.1 eV, and is negative since it favours the minority spin.", "The opposed moments on Ti and W are too small to count in the order's name, and over 0.5 μB they would make it ferrimagnetic.", "This is the lowest state found from ten collinear starts. The list's distances and energies, per Mn, are from rougher runs with fewer k-points, on the structure relaxed from parallel spins. With the two compared states relaxed and with the full k-points, the best other state lies 18.5 meV per Mn higher. The list leaves out further states, from +78 up."]}}